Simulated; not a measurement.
{"formula": "Sr3Zn3In", "space_group": "Cmcm", "property": "surface energy and work function", "of": {"face": "(1 0 0)", "termination": "Sr3Zn3In, with Sr3Zn3In at 2.34 Å beneath it as cut"}, "method": {"name": "r²SCAN on a slab", "program": "dft", "known_error": "In our r²SCAN tests, work functions were 0.2 eV too low on average and up to 0.7 (37 faces of 16 crystals), and five elements' mean surface energies within 21% of measurement; compounds' are untested."}, "notes": ["The surface stress is rough: in our test on one face of a metal, it went from 0.8 to 1.9 N/m with the mesh and the thickness.", "The cut breaks 16.4 Sr–Zn (3.25 to 3.39 Å), 7.0 Sr–Sr (3.92 to 4.00 Å), 4.7 Sr–In (3.76 Å) and 4.7 Zn–In (2.85 Å) bonds per nm², for the two new faces together.", "The slab is bare and stoichiometric. A learned potential (PET-OMat) chose its cut and starting positions, from which r²SCAN relaxed it. A reconstruction may have been missed, and no other thickness was tried."], "structure": {"cell": {"a": 4.679, "b": 11.509, "c": 14.815}, "sites": [["Sr", "4c", 0, 0.0101, 0.25], ["Sr", "8f", 0, 0.2813, 0.6033], ["Zn", "4c", 0, 0.3142, 0.25], ["Zn", "8f", 0, 0.431, 0.0958], ["In", "4a", 0, 0, 0]], "relaxed_in": "r²SCAN", "starting_structure": "a calculated one from the Alexandria database", "slab": {"atoms": 70, "thickness_A": 11.7, "surface_cell": {"a": 11.51, "b": 14.82, "gamma": 90.0}}}, "values": {"surface_energy_J_per_m2": 0.7, "work_function_eV": 2.92, "tensile_surface_stress_averaged_over_directions_N_per_m": 0.7, "outer_atoms_move_out_from_slab_middle_A": {"Sr": {"least": 0.13, "greatest": 0.26}, "Zn": -0.16, "In": -0.09}}, "ground_state": {"method": "r²SCAN", "program": "dft", "energy_above_hull_meV_per_atom": 16, "magnetic_order": "none"}, "run_times": {"this_property": ["The learned potential PET-OMat, first guess at the structure, which DFT may not use (14 atoms): 9 s on 4 vCPUs (AMD EPYC).", "The learned potential PET-OMat, screening and relaxations of candidate slabs, 3 runs (at most 112 atoms): from 41 s (1 face) to 8.1 min (14 faces) on 16 vCPUs, summing to 9.6 min.", "r²SCAN relaxation in a fixed cell, 4 runs (cell with vacuum): from 26 s (14 atoms, 64 k-points, 5 steps) to 72 s (70 atoms, 12 k-points, 7 steps) on 16 vCPUs, summing to 3.2 min.", "r²SCAN single point, 8 runs: from 15 s (14 atoms, 576 k-points) to 65 s (14 atoms, 560 k-points) on 16 vCPUs, summing to 5.7 min.", "Together these used 4.9 vCPU-hours.", "These runs were for 4 cuts of its faces together."]}}